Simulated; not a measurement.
{"formula": "CrPaZrO6", "space_group": "P-31c", "property": "orbital make-up of the electronic states", "method": {"name": "r²SCAN+U (U = 1 eV on Cr), with Löwdin's projections of the states", "program": "our DFT code", "known_error": "In our tests on eleven compounds of Cr to Ni, VASP's U, which acts on other orbitals than our DFT code's, gave the d states 1 to 9 points more of the valence edge, in one made the lowest empty state another band's, and moved the d states' centre up by up to 0.4 eV and the anion's p down by up to 0.6 in the five where those were compared, while another choice of orbitals often changes a share by 10 to 60% of itself."}, "notes": ["Our DFT code projects the states on free atoms' orbitals, made orthogonal by Löwdin's method, and our own script averages over energy, so counts and shares are approximate.", "A shell's centre is the mean energy of the middle 80% of its filled states, over all its element's atoms, and its marks are the means around their 10% and 90% points. Its count includes its share of the bonds, so a formally empty shell has one too.", "What a shell has below the lowest energy that is counted, as in the 2s bands of N, O and F, is left out, so its count can be short.", "Energies are from the valence-band top, and states are counted down to −12 eV. A shell may have gaps between its marks, so its centre is a mean and needn't be a level. Weight in a distant band can pull a mark far out, and the centre too.", "The U lowers the filled states of the shell that it acts on and raises the empty ones, so these figures depend on its size.", "In reality the 5f states of Pa are much changed by spin–orbit coupling and by correlation, which are left out, so their figures are only a rough guide.", "The shares of the highest filled and the lowest empty state are means over any states that are degenerate with them. Those within 0.3 eV can differ, since a flatter band nearby can outweigh that state.", "The rest of the states lies in shells that aren't named, such as most elements' outer s, or in no orbital, as between the atoms. Most metals' empty p shells aren't projected on, so their neighbours' counts and shares take in part of that weight.", "The d shell of Pa is wide enough to take in part of the neighbours' states, so its weight in the filled states can be too high.", "The remaining notes are on the crystal's structure and ground state.", "Few compounds of Pa have been made, so a missing competing phase is likelier than usual.", "In our tests on oxides, the gap in r²SCAN with a U missed measured ones by 0.5 eV on average, and was about as often too wide as too narrow.", "r²SCAN+U can choose the wrong magnetic order, or give one to a crystal that really has none."], "caution": "The crystal's structure or ground state is in some doubt; see the notes after the results.", "values": {"filled_shells": {"Cr 3d": {"electrons_per_atom": 4.0, "centre_eV": -2.2, "lower_mark_eV": -4.3, "upper_mark_eV": -0.5}, "Pa 6d": {"electrons_per_atom": 1.5, "centre_eV": -3.71, "lower_mark_eV": -4.9, "upper_mark_eV": -1.5}, "Pa 5f": {"electrons_per_atom": 1.5, "centre_eV": -2.18, "lower_mark_eV": -4.0, "upper_mark_eV": -0.8}, "Zr 4d": {"electrons_per_atom": 1.7, "centre_eV": -3.48, "lower_mark_eV": -4.8, "upper_mark_eV": -1.5}, "O 2p": {"electrons_per_atom": 4.8, "centre_eV": -2.66, "lower_mark_eV": -4.5, "upper_mark_eV": -0.9}}, "shares_within_0.3_eV_of_the_valence_band_top_percent": {"O 2p": 62, "Cr 3d": 30, "Pa 5f": 4, "Pa 6d": 1, "Zr 4d": 1, "the rest": 2}, "shares_within_0.3_eV_of_the_conduction_band_bottom_percent": {"Cr 3d": 47, "Pa 5f": 23, "Zr 4d": 12, "O 2p": 8, "Pa 6d": 4, "the rest": 6}, "shares_of_the_highest_filled_state_percent": {"O 2p": 67, "Cr 3d": 27, "Pa 5f": 2, "Pa 6d": 1, "Zr 4d": 1, "the rest": 2}, "shares_of_the_lowest_empty_state_percent": {"Cr 3d": 50, "Pa 5f": 28, "Zr 4d": 10, "O 2p": 4, "Pa 6d": 2, "the rest": 6}, "other_spins_edge_below_the_valence_band_top_eV": 0.31, "other_spins_edge_above_the_conduction_band_bottom_eV": 0.58, "top_and_bottom_have_opposite_spins": false}, "structure": {"cell": {"a": 5.513, "c": 8.504}, "sites": [["Cr", "2b", 0, 0, 0], ["Pa", "2c", "1/3", "2/3", 0.25], ["Zr", "2d", "2/3", "1/3", 0.25], ["O", "12i", 0.011, 0.3284, 0.6258]], "relaxed_in": "r²SCAN+U (U = 1 eV on Cr)", "starting_structure": "a calculated one from the Alexandria database"}, "ground_state": {"method": "r²SCAN+U", "program": "our DFT code", "energy_above_hull_meV_per_atom": 299, "magnetic_order": "ferromagnetic", "kind_of_order_is_decided_in_this_method": false}, "notes_on_the_results": {"notes": ["The remaining notes are on the crystal's structure and ground state.", "The magnetic order is undecided, since the lowest states are too close to rank with confidence.", "The gap depends on the order: in r²SCAN+U and on the same k-points, another state, with opposed spins and no net moment, has a gap that is 0.20 eV wider."]}, "run_times": {"this_property": ["Our DFT code, r²SCAN+U single point with density of states (18 atoms, 108 k-points, 1,008-point k-mesh for the density of states, spin-polarised): 24 s on 16 vCPUs (AMD EPYC)."]}}